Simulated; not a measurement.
{"molecule": "As(NH2)(NHtBu)2", "what": "The cross section and rate for the ionisation of aminobis(tert-butylamino)arsine by electrons, with its polarisability, in the gas", "formula": "C8H22AsN3", "ligands": {"NH2": "amido", "NHtBu": "tert-butylamido"}, "about": "Each species is calculated as one molecule in vacuum, in its lowest form found. Molecules are chosen to fill series, and some have never been made.", "series": ["The ions of M(NH2)(NHtBu)2, in the gas", "The ions of As(NH2)X2, in the gas"], "method": {"structure": "The lowest form found of the neutral, a singlet, from starts that the learned potential OrbMol-v2 proposed. It was relaxed in ωB97X-D3(BJ), in PySCF.", "cross_section": "The binary-encounter-Bethe (BEB) model of Kim and Rudd (Phys. Rev. A 50, 3954), a formula with no fitted constant, on the binding and kinetic energies of Hartree–Fock orbitals from PySCF 2.15.1. Those are in def2-TZVP. The level with the largest share (96%) of the orbital that ωB97X-D3(BJ)'s ion lacks is moved to ωB97M-V's vertical ionisation energy, as is any that lies above that, and the others keep Hartree–Fock's energies, which are often too deep. The rates depend strongly on those levels, so they're rougher than the peak. It's the total over all the ions that a collision gives, but leaves out excitation followed by autoionisation. Orbitals of like energies are listed together. Atoms beyond Ne have that basis uncontracted, and SBKJC core potentials, after Huo and Kim (Chem. Phys. Lett. 319, 576). Ionisation from those cores is left out.", "on_G₀W₀'s_levels": "The same sum, on ωB97X-D3(BJ)'s orbitals in that basis, with their binding energies from PySCF's G₀W₀ (density-fitted, by analytic continuation), and with no level moved. Each estimates a band of the photoelectron spectrum, without spin–orbit coupling, though beyond about 20 eV a real band often breaks up into satellites. Levels that DFT puts deeper than 40 eV only keep DFT's energies, and are marked so. A level's make-up is Löwdin's, in the free atoms' orbitals.", "dipole_and_polarisability": "ωB97M-V without its VV10 term, in PySCF, with all electrons in x2c-TZVPPall and diffuse functions. The polarisability is the electronic part alone, from the dipole in small static fields."}, "checks_against_measurements": ["On 13 measured peak cross sections of main-group molecules (etchants, CO2 and halides of Si, Ga, Ge and Sn), BEB on Hartree–Fock's levels is off by a mean of 1.54 Å² (20.6%), and it misses the limits that were set beforehand (20% in values, 50% in their differences, and 85% of those with the right sign). Its mean signed error is -9.8%, and its largest is 3.71 Å². Its differences between related molecules are 38% off, and 10 of the 11 that are clearly not zero have the right sign. On those 13, BEB on G₀W₀'s levels is off by 22.7%, and misses the limits too. On 7 more (alcohols, oxides of nitrogen and C2H2), which are too few to judge, the two are off by 12.5% and 20.6%, or 16.1% and 19.5% with a rough value for SiMe4.", "The rates, and the cross sections away from the peak, aren't checked.", "On 240 measured photoelectron bands up to 20 eV, of 50 small closed-shell molecules with no metal (matched in order), G₀W₀ is off by a mean of 0.24 eV (1.6%) and at most 1.0 eV, which passes the limit of 3% that was set beforehand. On 58 measured first bands of closed shells, many with heavy atoms, G₀W₀ is off by a mean of 0.15 eV (1.3%) and at most 0.5 eV, which passes the limit of 3% that was set beforehand. Radicals' aren't checked.", "On 16 measured polarisabilities (of hydrides, halides, three metallocenes and OsO4), ωB97M-V is off by a mean of 0.31 Å³ (3.6%), which passes the limit of 6% that was set beforehand, as do its trends. It had no case like this one, so this counts as unchecked."], "vertical_ionisation_energy_eV": {"ωB97M-V": 7.63, "PBE0-D3(BJ)": 7.31, "r²SCAN-D4": 7.11, "B2GP-PLYP-D3(BJ)": 7.61}, "Hartree–Fock_orbitals_[binding_eV,kinetic_eV,electrons]": [[8.6, 35.3, 2, "moved to the ionisation energy"], [10.3, 43.6, 2], [11.1, 42.6, 2], [11.3, 36.3, 2], [12.5, 36.3, 2], [12.9, 34.3, 6], [13.3, 34.7, 2], [13.6, 36.1, 2], [13.9, 28.4, 4], [14.2, 30.5, 4], [14.8, 27.3, 4], [15.3, 28.5, 4], [16.3, 27.4, 6], [16.6, 27.7, 2], [17.4, 30.8, 6], [19.7, 32.0, 2], [20.2, 37.4, 2], [21.6, 30.4, 2], [25.3, 34.5, 8], [27.8, 40.7, 4], [30.6, 46.1, 2], [31.9, 43.2, 2], [32.6, 40.8, 2], [305.4, 435.9, 16], [422.6, 601.9, 6]], "BEB_cross_section_Å²": {"8 eV": 0.0838, "10 eV": 0.568, "12 eV": 1.32, "15 eV": 3.73, "20 eV": 10.4, "30 eV": 20.6, "50 eV": 29.4, "70 eV": 31.4, "100 eV": 30.6, "200 eV": 24.4, "500 eV": 14.3, "1000 eV": 8.64}, "its_peak": {"eV": 76, "Å²": 31.4}, "BEB_rate_coefficient_for_Maxwellian_electrons_m³_per_s": {"kT = 2 eV": {"value": 8.8e-16, "with_the_methods'_highest_and_lowest_ionisation_energies": [8.8e-16, 1.1e-15]}, "kT = 3 eV": {"value": 6.1e-15, "with_the_methods'_highest_and_lowest_ionisation_energies": [6.1e-15, 7e-15]}, "kT = 5 eV": {"value": 3.9e-14, "with_the_methods'_highest_and_lowest_ionisation_energies": [3.9e-14, 4.1e-14]}, "kT = 10 eV": {"value": 2.1e-13, "with_the_methods'_highest_and_lowest_ionisation_energies": [2.1e-13, 2.1e-13]}}, "on_G₀W₀'s_levels": {"G₀W₀_levels_[binding_eV,kinetic_eV,electrons,make-up]": [[7.8, 39.7, 2, "62% N 2p"], [9.0, 44.9, 2, "73% N 2p"], [9.9, 43.8, 2, "81% N 2p"], [10.3, 35.0, 2, "33% N 2p, 27% As 4p"], [11.5, 36.9, 2, "59% C 2p"], [12.0, 34.6, 6, "61% C 2p, 23% H 1s"], [12.3, 35.7, 2, "44% C 2p, 26% N 2p"], [12.6, 36.9, 2, "38% C 2p, 30% N 2p"], [13.1, 30.1, 6, "53% C 2p, 40% H 1s"], [13.4, 30.9, 2, "48% C 2p, 34% H 1s"], [13.8, 27.8, 4, "57% C 2p, 34% H 1s"], [14.2, 29.0, 4, "44% C 2p, 28% H 1s"], [15.1, 28.0, 6, "60% C 2p, 25% H 1s"], [15.4, 28.5, 2, "55% C 2p, 22% H 1s"], [16.1, 30.0, 2, "46% C 2p, 23% N 2p"], [16.1, 31.8, 4, "40% N 2p, 28% C 2p"], [17.8, 34.2, 2, "27% N 2p, 24% H 1s"], [18.2, 38.3, 2, "27% H 1s, 25% C 2p"], [19.2, 30.5, 2, "34% N 2p, 26% As 4s"], [22.3, 35.3, 8, "46% C 2s, 32% H 1s"], [24.0, 41.8, 4, "34% C 2s, 22% N 2s"], [26.3, 45.9, 2, "51% N 2s, 23% H 1s"], [27.1, 43.5, 2, "36% C 2s, 33% N 2s"], [27.6, 40.4, 2, "40% N 2s, 22% C 2s"], [279.5, 435.5, 16, "99% C 1s", "DFT's"], [391.4, 601.4, 6, "100% N 1s", "DFT's"]], "BEB_cross_section_Å²": {"8 eV": 0.0414, "10 eV": 0.608, "12 eV": 1.76, "15 eV": 5.39, "20 eV": 13.4, "30 eV": 24.9, "50 eV": 34.1, "70 eV": 35.9, "100 eV": 34.7, "200 eV": 27.3, "500 eV": 15.8, "1000 eV": 9.56}, "its_peak": {"eV": 72, "Å²": 35.9}, "BEB_rate_coefficient_for_Maxwellian_electrons_m³_per_s": {"kT = 2 eV": 1.1e-15, "kT = 3 eV": 8e-15, "kT = 5 eV": 5e-14, "kT = 10 eV": 2.5e-13}, "agreement": "Its first level, at 7.79 eV, is 2% above ωB97M-V's vertical ionisation energy. Its peak is 14% above that on Hartree–Fock's levels, and its rate at kT = 3 eV is 31% above theirs."}, "in_ωB97M-V": {"dipole_moment_D": 0.92, "mean_polarisability_Å³": 23.7}, "atoms_in_ωB97X-D3(BJ)_Å": "As 0.000 0.000 0.000; N -0.485 0.251 -1.766; H 0.102 -0.284 -2.393; H -1.451 -0.026 -1.907; C -0.474 -2.374 2.380; C -1.312 -2.333 1.090; C -0.640 -3.184 0.006; C -2.718 -2.878 1.373; N -1.469 -0.965 0.573; H -0.937 -1.749 3.160; H 0.543 -1.992 2.195; H -0.386 -3.401 2.770; H -0.555 -4.233 0.330; H 0.378 -2.819 -0.211; H -1.225 -3.148 -0.926; H -3.327 -2.861 0.456; H -3.227 -2.263 2.134; H -2.672 -3.912 1.749; H -2.034 -0.376 1.175; C -0.861 3.599 1.949; C -0.018 2.353 1.647; C 1.412 2.776 1.269; C 0.017 1.446 2.881; N -0.690 1.629 0.553; H -0.919 4.251 1.062; H -0.420 4.184 2.772; H -1.885 3.309 2.228; H 1.399 3.415 0.370; H 2.036 1.895 1.050; H 1.892 3.342 2.083; H -1.001 1.130 3.157; H 0.620 0.542 2.697; H 0.464 1.973 3.738; H -0.769 2.214 -0.273", "run_times": ["ωB97X-D3(BJ) relaxations of a neutral species, with its vibrations, and its single points in four functionals and with spin–orbit coupling, and its ions at that structure, its Hartree–Fock orbitals and its dipole in small fields, in PySCF (34 atoms): 2,225 s on 16 vCPUs (AMD EPYC).", "ωB97X-D3(BJ) single points of a neutral and its cation, with the neutral's Hartree–Fock orbitals and G0W0 levels, in PySCF (34 atoms): 375 s on 16 vCPUs (Intel Xeon)."]}